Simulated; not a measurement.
{"reaction": "Ir(iPr-amd)(CO)2 → Ir(iPr-amd)(CO) + CO", "what": "Loss of CO from dicarbonyl(N,N'-diisopropylacetamidinato)iridium as a neutral molecule, in the gas", "ligands": {"iPr-amd": "N,N'-diisopropylacetamidinato", "CO": "carbonyl"}, "about": "Each species is calculated as one uncharged molecule in vacuum, in its lowest form found, whatever its form in a real solid, liquid or vapour. Molecules are chosen to fill series, and some have never been made.", "series": ["Loss of CO from Ir(CO)2Z as a neutral molecule, in the gas"], "method": {"program": "The DFT code, in Gaussian basis sets, with all electrons and scalar relativity (X2C).", "structures": "Shapes, conformers and spins were searched with the learned potential OrbMol-v2. The lowest few of each spin were then relaxed in PBE0-D3(BJ), which also gave the harmonic vibrations. That used x2c-TZVPPall on C and H, and the energies' basis on other atoms.", "energies": "Single points on those structures, each with a search for lower electronic states, in x2c-TZVPPall (quadruple zeta from K on) with added diffuse functions, and with no counterpoise correction. Open shells are unrestricted, and so is a singlet where that lowers it. Each species has the spin that is lowest in ωB97M-V, which is the main method. ωB97M(2) is a double hybrid. Its second-order term can fail badly for a partly filled d shell, above all in the first row.", "CCSD(T)": "On restricted Hartree–Fock orbitals, in x2c-TZVPPall, plus MP2's change on going to x2c-QZVPPall with added diffuse functions. Hf to Hg instead have cc-pwCVTZ-PP and cc-pwCVQZ-PP, with core potentials. The valence is correlated, with any shells just under it, and the rest is frozen. It isn't extrapolated to a complete basis.", "thermal_terms": "An ideal gas at 1 bar, of rigid rotors with PBE0-D3(BJ)'s unscaled harmonic vibrations. The entropy of modes under about 100 cm⁻¹ is damped by Grimme's formula. Only one conformer counts, so entropies and free energies of floppy molecules are rough. All the methods share these terms, and the spin–orbit shift.", "charges_and_bond_orders": "Intrinsic charges and spin populations come from the DFT code's own form of intrinsic atomic orbitals, and bond orders are Wiberg–Mayer indices in similar orbitals.", "spin_orbit_coupling": "Its shift is that of self-consistent two-component PBE0, in a triple-zeta basis with spin–orbit core potentials on heavy atoms. A light degenerate radical has its first-order lowering instead, and a free F, Cl or Br atom has its hydride's shift plus that lowering (an atom's from the DFT code's built-in PBE atom)."}, "check_against_measurements": "This reaction counts as unchecked, as the check had too few cases like it. On 25 measured binding enthalpies of neutral ligands (mostly CO on transition metals, and amines and ethers on group 13), ωB97M-V is off by a mean of 13 kJ/mol (12%), and misses the marks that were set beforehand.", "check_of_the_search": "Of 139 random reactions that were searched again, with 2.5 times the effort and other random starts, 0 of 263 species and 2 of 32 saddles came out over 4 kJ/mol lower. The largest fall in a barrier was 41 kJ/mol (13%). The reaction enthalpies moved by a mean of 0.1 kJ/mol (0.04%). That leaves out 1 whose repeat hadn't ended.", "products_less_reactants": {"enthalpy_at_298_K_kJ_per_mol": {"ωB97M-V": 265.6, "PBE0-D3(BJ)": 296.0, "r²SCAN-D4": 305.2, "ωB97M(2)": 283.6, "CCSD(T)": 273.0}, "agreement": "The 5 values agree on its sign. They span 40 kJ/mol, or 15% of ωB97M-V's.", "its_parts_kJ_per_mol": {"ωB97M-V electronic energy": 279.2, "spin–orbit shift": -6.3, "PBE0-D3(BJ) zero-point energy": -10.3, "heating to 298 K": 2.9}, "PBE0-D3(BJ)_entropy_at_298_K_J_per_mol_K": 162, "ωB97M-V_Gibbs_energy_at_1_bar_kJ_per_mol": {"298 K": 217, "500 K": 183, "700 K": 149}, "D3(BJ)_dispersion's_part_of_PBE0's_value_kJ_per_mol": 9.2}, "the_broken_bond_in_PBE0-D3(BJ)": {"ligand": "CO", "distances_Å": {"Ir–C": 1.84}, "bond_order": 1.14, "relaxed_force_constant_N_per_m": 437, "ligand's_intrinsic_charge_e": -0.09, "ligand's_Bader_charge_e": -0.18, "electronic_energy_to_part_the_unrelaxed_fragments_kJ_per_mol": 328, "their_relaxation_afterwards_kJ_per_mol": {"the rest": -15, "the ligand": -3}}, "ceilings_on_the_rate": {"method": "A rough ceiling, as no path was searched: the equilibrium constant, times the rate at which the two products would rejoin if every collision of hard spheres 5 Å across did so, and at most kT/h. A barrier to rejoining, a change of spin or the need to line up makes the real rate lower, perhaps by powers of ten. It's the forward rate alone, in the high-pressure limit, so a small molecule at a reactor's pressure can be far slower, and a surface far faster. The rates aren't checked against measurements, and an error of 10 kJ/mol changes one 8-fold at 300 °C. The methods share their entropies, whose error can be tenfold too, and isn't in the spread.", "200 °C": {"log10_of_the_rate_per_s": {"ωB97M-V": -10.9, "PBE0-D3(BJ)": -14.2, "r²SCAN-D4": -15.2, "ωB97M(2)": -12.8, "CCSD(T)": -11.7}, "spread_across_methods_in_powers_of_ten": 4.4, "in_ωB97M-V": {"set_by": "the products' parting", "ΔH_kJ_per_mol": 265, "log10_of_the_prefactor_of_exp(−ΔH/RT)_per_s": 18.4}}, "300 °C": {"log10_of_the_rate_per_s": {"ωB97M-V": -5.7, "PBE0-D3(BJ)": -8.5, "r²SCAN-D4": -9.4, "ωB97M(2)": -7.4, "CCSD(T)": -6.4}, "spread_across_methods_in_powers_of_ten": 3.6, "in_ωB97M-V": {"set_by": "the products' parting", "ΔH_kJ_per_mol": 264, "log10_of_the_prefactor_of_exp(−ΔH/RT)_per_s": 18.3}}, "400 °C": {"log10_of_the_rate_per_s": {"ωB97M-V": -2.2, "PBE0-D3(BJ)": -4.5, "r²SCAN-D4": -5.2, "ωB97M(2)": -3.5, "CCSD(T)": -2.7}, "spread_across_methods_in_powers_of_ten": 3.1, "in_ωB97M-V": {"set_by": "the products' parting", "ΔH_kJ_per_mol": 263, "log10_of_the_prefactor_of_exp(−ΔH/RT)_per_s": 18.3}}}, "species": [{"species": "Ir(iPr-amd)(CO)2", "name": "dicarbonyl(N,N'-diisopropylacetamidinato)iridium", "formula": "C10H17IrN2O2", "spin": "singlet", "spins_tried": ["singlet", "triplet"], "starts_relaxed": {"by the learned potential": 38, "by DFT, until clearly higher": 3}, "in_PBE0-D3(BJ)": {"bonds_to_the_centre": [{"ligand": "iPr-amd", "count": 1, "binds": "by 2 of its 2 possible donor atoms", "distances_Å": {"Ir–N": [2.07, 2.076]}, "sum_of_those_bonds'_orders": 0.81, "ligand's_intrinsic_charge_e": -0.3}, {"ligand": "CO", "count": 2, "distances_Å": {"Ir–C": 1.84}, "bond_order": 1.14, "relaxed_force_constant_N_per_m": 437, "ligand's_intrinsic_charge_e": -0.09}], "angles_degrees": {"C–Ir–C": [90], "C–Ir–N": [104, 166], "N–Ir–N": [63]}, "centre's_charge_e": {"intrinsic": 0.49, "Bader": 0.75}, "dipole_moment_D": 5.12, "highest_filled_level_eV": -5.89, "orbital_gap_eV": 4.55, "zero_point_energy_kJ_per_mol": 688.9, "entropy_at_298_K_J_per_mol_K": 584, "strongest_harmonic_infrared_bands_[cm⁻¹,km/mol]": [[1564, 306], [1587, 133], [2075, 1098], [2144, 750], [3134, 102]], "atoms_Å": "Ir 0.000 0.000 0.000; C 0.669 -3.340 -1.664; C -0.318 -3.233 -0.510; C -1.753 -3.225 -1.010; N -0.062 -2.051 0.273; C 0.542 -2.008 1.452; C 0.959 -3.210 2.229; N 0.709 -0.744 1.804; C 1.361 -0.228 2.980; C 0.467 0.795 3.663; C 2.715 0.370 2.623; H 0.578 -2.470 -2.318; H 0.479 -4.236 -2.260; H 1.697 -3.377 -1.298; H -0.188 -4.110 0.135; H -1.967 -4.125 -1.589; H -2.454 -3.169 -0.177; H -1.926 -2.360 -1.654; H 1.380 -2.942 3.193; H 0.103 -3.867 2.393; H 1.706 -3.777 1.670; H 1.525 -1.052 3.682; H 0.942 1.181 4.566; H 0.273 1.638 2.996; H -0.493 0.352 3.933; H 2.590 1.185 1.906; H 3.210 0.769 3.510; H 3.364 -0.380 2.168; C -0.691 0.239 -1.688; O -1.120 0.360 -2.743; C 0.242 1.818 0.148; O 0.410 2.945 0.262"}}, {"species": "Ir(iPr-amd)(CO)", "name": "carbonyl(N,N'-diisopropylacetamidinato)iridium", "formula": "C9H17IrN2O", "spin": "singlet", "spins_tried": ["singlet", "triplet"], "starts_relaxed": {"by the learned potential": 62, "by DFT, until clearly higher": 4}, "in_PBE0-D3(BJ)": {"bonds_to_the_centre": [{"ligand": "iPr-amd", "count": 1, "binds": "by 2 of its 2 possible donor atoms", "distances_Å": {"Ir–N": [1.966, 2.091]}, "sum_of_those_bonds'_orders": 1.17, "ligand's_intrinsic_charge_e": -0.14}, {"ligand": "CO", "count": 1, "distances_Å": {"Ir–C": 1.811}, "bond_order": 1.32, "relaxed_force_constant_N_per_m": 477, "ligand's_intrinsic_charge_e": -0.17}], "angles_degrees": {"C–Ir–N": [102, 166], "N–Ir–N": [64]}, "centre's_charge_e": {"intrinsic": 0.31, "Bader": 0.55}, "dipole_moment_D": 4.84, "highest_filled_level_eV": -5.36, "orbital_gap_eV": 3.24, "zero_point_energy_kJ_per_mol": 665.2, "entropy_at_298_K_J_per_mol_K": 548, "strongest_harmonic_infrared_bands_[cm⁻¹,km/mol]": [[1365, 80], [1459, 82], [1572, 412], [2059, 1037], [3124, 88]], "atoms_Å": "Ir 0.000 0.000 0.000; C 1.522 -2.862 -1.589; C 1.717 -2.619 -0.099; C 3.082 -2.026 0.205; N 0.667 -1.795 0.445; C -0.399 -2.182 1.133; C -0.602 -3.560 1.661; N -1.216 -1.152 1.252; C -2.539 -1.181 1.822; C -2.866 0.193 2.380; C -3.571 -1.616 0.789; H 2.305 -3.519 -1.973; H 0.552 -3.320 -1.787; H 1.566 -1.919 -2.136; H 1.644 -3.584 0.417; H 3.203 -1.061 -0.289; H 3.210 -1.876 1.277; H 3.871 -2.689 -0.154; H -0.842 -4.247 0.846; H -1.419 -3.583 2.378; H 0.302 -3.923 2.150; H -2.559 -1.894 2.655; H -2.868 0.934 1.576; H -3.852 0.200 2.848; H -2.124 0.498 3.119; H -3.357 -2.622 0.421; H -3.551 -0.937 -0.066; H -4.578 -1.611 1.212; C 1.296 0.641 -1.090; O 2.139 1.000 -1.792"}}, {"species": "CO", "name": "carbon monoxide", "formula": "CO", "smiles": "[C-]#[O+]", "spin": "singlet"}], "run_times": ["search over shapes, conformers and spins, with the learned potential OrbMol-v2, 3 runs (2 to 32 atoms): 11 to 472 s each on 4 vCPUs (AMD EPYC, Intel Xeon).", "PBE0-D3(BJ) relaxations and vibrations, in the DFT code, 2 runs (30 to 32 atoms): 1,103 to 1,221 s each on 16 vCPUs (AMD EPYC).", "single points in four functionals, with PBE0's charges and bond orders, in the DFT code, 2 runs (30 to 32 atoms): 311 to 628 s each on 16 vCPUs (AMD EPYC).", "PBE0-D3(BJ) relaxations and vibrations, in the DFT code (2 atoms): 6 s on 4 vCPUs (AMD EPYC).", "single points in four functionals, with PBE0's charges and bond orders, in the DFT code (2 atoms): 9 s on 4 vCPUs (AMD EPYC).", "PBE0 single points without and with spin–orbit coupling, in the DFT code, 2 runs (30 to 32 atoms): 28 to 45 s each on 16 vCPUs (AMD EPYC).", "CCSD(T) in a triple-zeta basis, and MP2 in a quadruple-zeta one, in the DFT code, 2 runs (30 to 32 atoms): 92 to 113 s each on one H200.", "PBE0 single points without and with spin–orbit coupling, in the DFT code (2 atoms): 3 s on 4 vCPUs (AMD EPYC).", "CCSD(T) in a triple-zeta basis, and MP2 in a quadruple-zeta one, in the DFT code (2 atoms): 3 s on 4 vCPUs (AMD EPYC).", "PBE0-D3(BJ) single points of the two unrelaxed fragments, in the DFT code (30 atoms): 182 s on 8 vCPUs (AMD EPYC)."]}